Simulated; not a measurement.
{"formula": "Fe12CoGe3", "space_group": "Pm-3m", "property": "magnetocrystalline anisotropy and orbital moments", "method": {"name": "r²SCAN with spin–orbit coupling, by second variation with a local stand-in for r²SCAN's exchange–correlation kernel in the spins' response", "program": "dft", "known_error": "We haven't tested its orbital moments against measurements."}, "notes": ["Orbital moments are means over a site's atoms, within atomic spheres, in second variation, and positive where parallel to the atom's spin.", "The finest k-mesh has 256 points, with 112 empty bands and a smearing of 0.1 eV.", "An element's sites are numbered as they come in the structure.", "The remaining notes are on the crystal's structure and ground state.", "r²SCAN puts the magnetic metals Cr, Fe and Co too low in energy beside many of their compounds, so one that has been made can seem unstable, most of all where that element is among its competing phases.", "r²SCAN can give a metal moments that are too large, or that the real one lacks, and can choose the wrong order."], "values": {"anisotropy_constant_MJ_per_m3": null, "spin_magnetisation_T": 2.0, "orbital_moments_μB": {"spins along a": {"Fe1": 0.046, "Fe2": 0.041, "Fe3": 0.065, "Co": 0.069, "Ge": 0.002}}}, "structure": {"cell": {"a": 5.769}, "sites": [["Fe", "1a", 0, 0, 0], ["Fe", "3d", 0.5, 0, 0], ["Fe", "8g", 0.2476, 0.2476, 0.2476], ["Co", "1b", 0.5, 0.5, 0.5], ["Ge", "3c", 0, 0.5, 0.5]], "relaxed_in": "r²SCAN", "starting_structure": "a calculated one, made by putting other elements into a structure from the Materials Project or the Crystallography Open Database and relaxing it with the learned potential PET-OMat"}, "ground_state": {"method": "r²SCAN", "program": "dft", "energy_above_hull_meV_per_atom": 64, "magnetic_order": "ferromagnetic"}, "notes_on_the_results": {"notes": ["Spin–orbit coupling is added to the collinear state by second variation. In r²SCAN the spin moments within atomic spheres are Fe1 2.92, Fe2 2.73, Fe3 2.65, Co 2.07, Ge −0.06 μB.", "The crystal and its order are cubic, so to second order in the coupling no direction is favoured. The fourth-order constant that is left isn't calculated. In a metal it is usually some hundredths of a MJ/m³, but can be much more where an atom has a large orbital moment."]}, "run_times": {"this_property": ["r²SCAN single point with force-theorem magnetic anisotropy (16 atoms, 256 k-points, spin-polarised): 23 s on 16 vCPUs (AMD EPYC)."]}}